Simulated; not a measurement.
{"material": "amorphous SiO₂/largely crystalline HfO₂ with an oxide layer of 75% Rb and 25% Mg", "family": "dipole layers between amorphous silica and largely crystalline hafnia", "design": {"dopant": "Rb", "codopant": "Mg", "share": 25}, "added_cations_1e14_per_cm2": {"Mg": 1.81, "Rb": 5.44}, "method": "Learned potentials made this structure. NEP89 quenched the two films, and PET-MAD relaxed them, and then, with every mass set to 25 u, melted the middle of the stack at 5000 K, held it at 3200 K for 4.5 ps, cooled it to 1400 K in 9 ps and then to 100 K, and relaxed it. r²SCAN at 500 eV (PAW, Γ point, dipole correction) then relaxed it for up to 12 steps, towards 0.12 eV/Å. Atoms tagged 0 stayed where the potentials put them, and those tagged 2 moved as one body. The undoped stacks' and crystalline oxides' values were calculated beforehand in the DFT code, with the same PAW files. A threshold shift is the vacuum step of a blank, which is the same stack with a layer of HfO₂, less this stack's.", "check_against_measurements": "This method missed its check: for six elements, differences between mean shifts were 0.32 V off, where 0.25 was allowed and predicting no change gives 0.44. That supports a large change's direction, and not its size. The other quantities are unchecked. No measured shift was compared for Rb.", "limits": "There is no silicon channel, gate metal or fixed charge, and the layer was put at the interface by hand. The potentials have no explicit long-range electrostatics. PET-MAD's energies favour large dipoles more than r²SCAN's do, so it probably exaggerates differences between layers. The slab's free faces can set its gap. The melt's height is fixed by an assumed volume for each oxide, which the added thickness mostly repeats.", "note": "This is one small glass. Its step scatters from glass to glass by 0.6 to 1.2 V, depending on the layer, so only the mean of many is a prediction. A state's shares are as the DFT code divides it among the atoms, and another division would give other shares.", "zero_of_the_shifts": "The blank only adds HfO₂ to HfO₂, which should shift nothing, yet its vacuum step lies 0.26 ± 0.05 V from that of the stack with no layer, for an unknown cause. So the zero of these shifts is unsure by about that much, and those from the blank were mostly more negative than the measured ones.", "threshold_shift_of_all_cells_V": {"mean": -1.719, "standard_error": 0.12, "cells": 122, "mean_from_the_stack_with_no_layer": -1.463}, "r2SCAN": {"vacuum_step_hafnia_less_silica_eV": -0.912, "slab_gap_eV": 4.116, "highest_filled_state_shares": {"O": 0.94, "Si": 0.0, "Hf": 0.05, "Rb": 0.01, "Mg": 0.0}, "lowest_empty_state_shares": {"O": 0.54, "Si": 0.04, "Hf": 0.11, "Rb": 0.21, "Mg": 0.11}, "threshold_shift_V": -0.471, "largest_force_left_eV_per_angstrom": 0.087, "dopants": {"Mg": {"effective_coordination_number": 3.84, "oxygen_bond_angstrom": 2.017, "share_of_its_oxygens_on_Si": 0.38, "share_of_its_oxygens_on_Hf": 0.75}, "Rb": {"effective_coordination_number": 6.07, "oxygen_bond_angstrom": 2.89, "share_of_its_oxygens_on_Si": 0.61, "share_of_its_oxygens_on_Hf": 0.42}}, "Si_O_Si_bridges": 46, "oxygens_on_one_Si": 5, "O_O_bonds": 0}, "structure_from_the_learned_potentials": {"cell_angstrom": [10.5, 10.5, 29.0], "elements": "O O O O O O O O Si O Si O O O Si O Si O O Si O Si O O Si Si Si O O O Si O O O Si O Si O O O Si O O O O O O O O Si Si Si Si O Si O O O O Si O O Si O Si O Si O O O Si Si Hf O O Hf Hf O O O O Hf O O O O O Hf O Hf O O O O Hf O O Hf O Hf O Hf O O O O O O Hf O O O O Hf Hf Hf O Hf O O Hf O O O Hf O Hf O O O Hf Hf O O Hf O Hf O O O Hf O Hf O Rb O Rb Rb Rb Rb Rb O Mg O Mg O O", "tags": "0010101011011011001010000001111001010101011010001010001011110011101010112121222212122121111211212112121222112222121121221121221221221121111212111111111111111", "positions_angstrom": [[5.346, 7.885, 5.443], [6.791, 5.822, 5.844], [0.651, 1.356, 11.317], [0.037, 2.566, 6.659], [6.272, 5.115, 12.668], [3.437, 4.273, 8.078], [8.955, 5.591, 12.078], [1.665, 0.792, 5.691], [3.816, 9.224, 11.104], [7.465, 1.778, 10.171], [1.586, 2.216, 6.453], [7.371, 4.898, 10.051], [10.464, 9.087, 11.333], [2.336, 8.826, 7.19], [8.01, 0.461, 9.415], [0.551, 4.046, 11.989], [7.77, 0.373, 6.292], [4.191, 5.452, 5.82], [7.915, 3.299, 12.113], [1.474, 7.513, 7.666], [5.487, 2.311, 11.867], [8.383, 5.905, 6.113], [7.542, 0.557, 7.887], [5.347, 9.317, 7.64], [9.937, 8.491, 5.903], [5.214, 8.133, 8.754], [2.143, 9.734, 5.828], [1.589, 9.728, 9.814], [5.244, 8.902, 11.812], [3.959, 8.628, 9.603], [0.324, 10.463, 10.48], [5.153, 6.782, 7.839], [8.458, 3.424, 7.979], [3.674, 0.316, 11.332], [2.932, 2.97, 8.893], [7.326, 9.825, 10.304], [5.375, 6.476, 6.242], [7.598, 7.912, 12.246], [8.534, 5.994, 7.738], [2.606, 8.318, 11.702], [9.028, 3.075, 6.481], [7.387, 0.887, 12.859], [9.915, 4.958, 9.712], [8.937, 9.77, 5.993], [0.744, 6.656, 11.432], [9.098, 7.178, 5.367], [3.725, 9.862, 5.387], [1.899, 6.135, 6.886], [9.622, 0.367, 9.472], [8.52, 4.809, 8.849], [6.75, 8.555, 11.137], [2.922, 4.879, 6.647], [5.168, 9.394, 6.011], [10.449, 7.977, 7.358], [6.982, 1.328, 14.401], [0.84, 8.941, 5.124], [6.324, 7.646, 9.817], [1.726, 3.374, 9.875], [9.985, 3.962, 16.65], [1.362, 2.809, 11.355], [6.382, 10.398, 5.578], [2.355, 1.893, 7.84], [1.261, 8.142, 10.673], [4.128, 2.387, 9.774], [7.086, 1.996, 11.709], [8.192, 1.866, 5.784], [4.06, 1.862, 11.314], [2.261, 3.598, 5.855], [1.588, 7.273, 9.259], [8.988, 4.465, 5.629], [10.328, 5.35, 11.244], [7.546, 4.847, 11.724], [3.951, 2.436, 23.451], [10.064, 7.954, 16.671], [2.662, 4.189, 23.821], [8.514, 9.323, 16.546], [1.285, 4.188, 22.351], [0.163, 9.438, 22.054], [7.943, 5.931, 21.86], [7.937, 9.433, 21.86], [9.321, 4.193, 19.995], [3.947, 9.436, 23.451], [9.571, 9.718, 18.616], [5.416, 5.937, 22.053], [5.102, 7.686, 23.872], [6.724, 4.16, 20.134], [2.689, 9.436, 21.868], [5.701, 4.24, 17.832], [5.492, 1.889, 14.559], [0.239, 7.714, 18.55], [7.185, 5.704, 17.917], [7.907, 7.685, 23.812], [7.169, 0.705, 20.173], [7.225, 2.691, 17.783], [1.284, 7.689, 22.353], [9.24, 7.676, 19.945], [2.656, 0.686, 23.822], [2.839, 9.458, 19.81], [3.932, 7.899, 19.5], [3.953, 5.936, 23.449], [1.374, 0.716, 20.167], [6.536, 4.188, 22.346], [1.577, 6.005, 18.264], [10.348, 7.689, 23.876], [5.103, 4.187, 23.873], [2.659, 7.689, 23.824], [1.608, 2.402, 18.066], [1.785, 4.148, 20.13], [9.196, 9.436, 23.444], [2.693, 5.94, 21.867], [0.165, 2.438, 22.055], [5.412, 9.438, 22.056], [6.761, 7.61, 20.23], [9.198, 2.437, 23.444], [2.939, 2.306, 19.634], [0.497, 0.62, 18.234], [5.099, 0.687, 23.875], [0.292, 4.233, 18.584], [7.906, 0.689, 23.808], [10.346, 0.687, 23.872], [8.848, 2.388, 16.559], [7.857, 2.703, 14.824], [7.909, 4.19, 23.821], [3.944, 0.559, 19.645], [6.529, 0.688, 22.343], [7.94, 2.445, 21.86], [7.879, 9.25, 19.762], [0.168, 5.939, 22.06], [10.35, 4.186, 23.874], [1.69, 9.434, 18.11], [1.282, 0.688, 22.351], [9.197, 5.935, 23.446], [4.426, 5.414, 18.78], [4.318, 2.845, 18.353], [6.532, 7.688, 22.342], [7.115, 9.313, 17.924], [2.941, 6.15, 19.736], [5.382, 4.572, 15.928], [7.467, 0.196, 15.432], [2.691, 2.434, 21.869], [8.081, 5.937, 19.726], [5.413, 2.438, 22.055], [7.957, 2.562, 19.765], [9.597, 2.114, 18.634], [5.241, 7.536, 17.251], [7.737, 7.73, 15.705], [9.808, 7.88, 13.618], [4.084, 5.636, 10.706], [5.213, 0.596, 17.201], [2.85, 3.159, 15.554], [5.7, 7.381, 14.027], [9.651, 5.948, 18.312], [8.653, 6.305, 16.666], [2.842, 2.66, 12.093], [6.129, 3.831, 14.296], [1.475, 7.755, 20.263], [9.971, 0.701, 16.412]]}, "structure_after_r2SCAN": {"cell_angstrom": [10.5, 10.5, 29.0], "elements": "O O O O O O O O Si O Si O O O Si O Si O O Si O Si O O Si Si Si O O O Si O O O Si O Si O O O Si O O O O O O O O Si Si Si Si O Si O O O O Si O O Si O Si O Si O O O Si Si Hf O O Hf Hf O O O O Hf O O O O O Hf O Hf O O O O Hf O O Hf O Hf O Hf O O O O O O Hf O O O O Hf Hf Hf O Hf O O Hf O O O Hf O Hf O O O Hf Hf O O Hf O Hf O O O Hf O Hf O Rb O Rb Rb Rb Rb Rb O Mg O Mg O O", "tags": "0010101011011011001010000001111001010101011010001010001011110011101010112121222212122121111211212112121222112222121121221121221221221121111212111111111111111", "positions_angstrom": [[5.346, 7.885, 5.443], [6.791, 5.822, 5.844], [0.651, 1.349, 11.321], [0.037, 2.566, 6.659], [6.324, 5.207, 12.721], [3.437, 4.273, 8.078], [8.983, 5.613, 12.082], [1.665, 0.792, 5.691], [3.828, 9.219, 11.103], [7.494, 1.75, 10.247], [1.586, 2.216, 6.453], [7.377, 4.922, 10.058], [10.473, 9.087, 11.32], [2.336, 8.826, 7.19], [8.02, 0.466, 9.423], [0.554, 4.041, 11.981], [7.77, 0.373, 6.292], [4.191, 5.452, 5.82], [7.902, 3.349, 12.122], [1.474, 7.513, 7.666], [5.493, 2.222, 11.901], [8.383, 5.905, 6.113], [7.542, 0.557, 7.887], [5.347, 9.317, 7.64], [9.937, 8.491, 5.903], [5.214, 8.133, 8.754], [2.143, 9.734, 5.828], [1.591, 9.733, 9.796], [5.264, 8.918, 11.806], [3.964, 8.621, 9.605], [0.328, 10.462, 10.469], [5.153, 6.782, 7.839], [8.458, 3.424, 7.979], [3.656, 0.307, 11.313], [2.932, 2.97, 8.893], [7.36, 9.804, 10.292], [5.375, 6.476, 6.242], [7.621, 7.916, 12.234], [8.534, 5.994, 7.738], [2.614, 8.322, 11.699], [9.028, 3.075, 6.481], [7.505, 1.01, 13.012], [9.917, 4.951, 9.707], [8.937, 9.77, 5.993], [0.758, 6.655, 11.419], [9.098, 7.178, 5.367], [3.725, 9.862, 5.387], [1.899, 6.135, 6.886], [9.633, 0.372, 9.454], [8.52, 4.809, 8.849], [6.763, 8.552, 11.127], [2.922, 4.879, 6.647], [5.168, 9.394, 6.011], [10.449, 7.977, 7.358], [7.188, 1.586, 14.539], [0.84, 8.941, 5.124], [6.323, 7.644, 9.816], [1.722, 3.36, 9.87], [10.251, 4.106, 16.814], [1.367, 2.802, 11.353], [6.382, 10.398, 5.578], [2.355, 1.893, 7.84], [1.271, 8.143, 10.669], [4.137, 2.406, 9.78], [7.107, 2.008, 11.784], [8.192, 1.866, 5.784], [4.064, 1.848, 11.312], [2.261, 3.598, 5.855], [1.595, 7.275, 9.254], [8.988, 4.465, 5.629], [10.342, 5.35, 11.238], [7.562, 4.896, 11.738], [4.184, 2.663, 23.632], [10.226, 8.195, 16.844], [2.895, 4.416, 24.002], [8.708, 9.588, 16.711], [1.519, 4.415, 22.532], [0.396, 9.665, 22.236], [8.176, 6.158, 22.042], [8.171, 9.66, 22.041], [9.532, 4.417, 20.154], [4.181, 9.663, 23.633], [9.777, 9.953, 18.817], [5.65, 6.164, 22.234], [5.335, 7.913, 24.053], [6.935, 4.396, 20.304], [2.922, 9.663, 22.05], [5.906, 4.497, 18.012], [5.702, 2.164, 14.685], [0.445, 7.93, 18.712], [7.362, 5.989, 18.092], [8.14, 7.912, 23.994], [7.381, 0.933, 20.352], [7.438, 2.962, 17.941], [1.518, 7.916, 22.534], [9.452, 7.886, 20.094], [2.89, 0.913, 24.004], [3.04, 9.682, 19.986], [4.134, 8.129, 19.685], [4.186, 6.163, 23.63], [1.58, 0.933, 20.347], [6.77, 4.415, 22.527], [1.777, 6.233, 18.433], [10.581, 7.916, 24.057], [5.337, 4.414, 24.055], [2.892, 7.916, 24.005], [1.825, 2.61, 18.25], [1.997, 4.378, 20.304], [9.429, 9.663, 23.625], [2.926, 6.167, 22.049], [0.399, 2.666, 22.236], [5.645, 9.665, 22.237], [6.986, 7.838, 20.414], [9.431, 2.664, 23.626], [3.151, 2.533, 19.815], [0.706, 0.836, 18.42], [5.332, 0.914, 24.057], [0.496, 4.462, 18.756], [8.139, 0.916, 23.99], [10.579, 0.914, 24.054], [9.058, 2.592, 16.716], [8.091, 2.95, 14.935], [8.142, 4.417, 24.003], [4.142, 0.784, 19.809], [6.762, 0.915, 22.525], [8.173, 2.672, 22.042], [8.088, 9.479, 19.939], [0.402, 6.166, 22.241], [10.584, 4.413, 24.056], [1.892, 9.647, 18.276], [1.516, 0.915, 22.532], [9.431, 6.162, 23.628], [4.606, 5.66, 18.932], [4.529, 3.096, 18.544], [6.765, 7.915, 22.524], [7.32, 9.543, 18.095], [3.138, 6.382, 19.914], [5.581, 4.836, 16.103], [7.669, 0.511, 15.639], [2.924, 2.661, 22.05], [8.286, 6.167, 19.9], [5.647, 2.665, 22.236], [8.156, 2.788, 19.933], [9.78, 2.306, 18.803], [5.396, 7.797, 17.402], [7.908, 8.036, 15.805], [9.836, 7.93, 13.643], [4.195, 5.602, 10.712], [5.419, 0.855, 17.38], [3.036, 3.457, 15.83], [5.846, 7.558, 14.133], [9.847, 6.153, 18.447], [8.796, 6.619, 16.846], [2.848, 2.649, 12.083], [6.318, 4.073, 14.479], [1.676, 7.983, 20.437], [10.179, 0.904, 16.59]]}, "run_times": ["melt and quench of 2 cells with the learned potential PET-MAD, 64 runs (157 atoms): 2,213 to 6,063 s each on 4 vCPUs (AMD EPYC, Intel Xeon).", "r²SCAN relaxation, 122 runs (157 atoms): 121 to 1,077 s each on 16 vCPUs (AMD EPYC, Intel Xeon).", "HSE06 single point, 4 runs (157 atoms): 434 to 821 s each on 16 vCPUs (AMD EPYC, Intel Xeon)."]}